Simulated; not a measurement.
{"subject": "A step of wet etching: the Si–Si bond of Si(OH)₂–Si on an edge of a ten-atom cage cut from silicon and capped with H, as on a (100) face, attacked in water by water, with 3 further water molecules", "context": "The cluster is a free molecule that stands for one site of silicon, with no lattice to hold it. The etchant is met in rinses and every aqueous bath. Clusters and etchants are crossed systematically, so this needn't be a workable etch, and one step's rate isn't a film's etch rate.", "cluster_smiles": "O[Si:1]1(O)[SiH]2[SiH2][SiH]3[SiH2][SiH]([SiH2]2)[SiH2][SiH:2]1[SiH2]3", "etchant_smiles": "[OH2:3]", "numbered_atoms": "1 is the centre, 2 leaves it, and 3 or an atom like it attacks. Protons on N, O, S and halogens are free to move, so the names are of the starting forms.", "total_charge": 0, "method": {"search": "A learned potential (OrbMol-v2), with a correction for the solvent that we fitted to DFT, searched at random for the complexes, intermediates and saddles, with protons passing directly or by way of the other molecules. It kept only paths on which the named etchant breaks the named bond, though a water may bind the centre too, and which leave the cluster's other bonds whole. So an attack by another of the molecules, on another bond or on a capping group may be faster. Most of that search ran on a quicker network that we taught to copy the potential, which then refined the lowest. All structures are closed shells, so no path by way of radicals, or of the solid's own electrons and holes, was searched.", "structures_and_vibrations": "B3LYP-D4 in PySCF, in a C-PCM continuum of water with SMD's radii (but at least 2 Å for metals), then converged the lowest candidates, followed each saddle downhill to both its ends by relaxations in short steps, and gave the vibrations, by differences of its forces. Its basis is def2-SVP on H to F, and def2-TZVP on heavier atoms without the main groups' f functions, with diffuse functions on N, chalcogens and halogens. Every structure, vibration and energy here is from DFT or beyond. ", "energies": "Final energies are single points by PySCF, in the def2-TZVPD basis with density fitting, in SMD's continuum of water at 25 °C, with SMD18's radii for Br and I and at least 2 Å for each metal. Elements past Kr have def2's scalar-relativistic core potentials, and there is no other relativity, no spin–orbit coupling and no counterpoise correction. The second continuum is C-PCM, with 1.2 times the van der Waals radii (1.32 Å for H, and at least 2.4 Å for metals) and no surface tensions. The values in a vacuum are on the same structures. There most ions with two or more negative charges don't bind their last electrons, which only the basis holds in.", "charges_and_bond_orders": "Charges, Wiberg's bond orders (both in intrinsic atomic orbitals) and frontier levels are ωB97M-V's in SMD. Atoms are numbered by their lines in that point's own structure, and angles are in degrees.", "free_energies": "A free energy adds to each method's energy the zero-point and thermal terms of a rigid rotor and harmonic oscillator, with Grimme's free-rotor entropy for soft modes, at 1 mol/L. Each state is the lowest arrangement that was found for it, with no symmetry number or entropy of conformers, so values are for one bond. Changes of conformer and of hydrogen bonds, the moves of protons away from an intermediate's centre or within the reactants' and products' complexes, and a metal's uptake of water are all taken to be fast.", "barriers_and_rates": "The barrier is the largest rise in free energy along the path, from the separate reactants, their complex, or any intermediate that is reached before that rise's top. B3LYP-D4, with estimated thermal terms, judges which minima off the path are so reached. But where such a minimum seemed deep enough to raise the barrier, and its way in lay within about 30 kJ/mol of that top, ωB97M-V at 25 °C settles it for all methods. Every method's barrier is along the path that is lowest by ωB97M-V, which needn't be its own lowest. Rates are Eyring's, with no tunnelling or recrossing. The continuum is that of pure water at 25 °C at every temperature, which is a rough stand-in for a hot or concentrated bath, and its own entropy is counted in the energy. Bringing molecules together costs a gas's entropy here, so a barrier from the separate reactants probably grows too fast with temperature, by roughly 15 kJ/mol in 100 K, and these rates give no reliable activation energy."}, "known_errors": "These calculations missed their check against measurements, in every method. On 31 measured rates of molecules in water, ωB97M-V's barriers are 13 kJ/mol (17%) off on average, which is over a hundredfold in rate. It orders 49 of 53 clearly different pairs of molecules' rates rightly, but its differences are about as far off as the measured ones are large. Against 19 etch rates of Si, Ge and their compounds, each taken as one site's barrier, it's 27 kJ/mol (30%) off, and orders only 16 of 21 clear pairs rightly, so it doesn't predict selectivities. Its 22 activation energies are 30 kJ/mol (51%) too low on average. No molecule tested an oxidation, fluoride's attack on Si, or any bond of Si or Ge but Si–O, and nothing tested HfO₂, ZrO₂, a low-k film or any III–V compound but AlN. For Si–Si and Si–H bonds, ωB97M-V's barriers are 4 kJ/mol (5%) off on average against five etch rates of silicon, in baths with no oxidant. In our own tests, three new searches in place of the one, with an earlier and less thorough way of following them up, moved 102 barriers by 4 kJ/mol (6%) on average, 13 of them by over 10, and by at most 26. Converging and vibrating the structures again in a triple-zeta basis on every atom moved 21 smaller cases' barriers by 1.2 kJ/mol (1.4%) on average, and by at most 4. The forces leave out the grid's response. Adding it, on a finer grid, moved 34 structures' free energies by 0.3 kJ/mol on average (0.4% of a typical barrier), and by at most 3.", "separate_reactants": {"about": "The zero of every level is the cluster alone at 1 mol/L, and the etchant together with its waters at 13.8 mol/L, which is pure water's 55.3 shared among such clusters, each in the continuum.", "cluster": {"centre": "Si2", "centre's_charge": 1.12, "centre's_neighbours": [{"atoms": "Si2–Si11", "group": "SiH(Si)(Si), which leaves", "length_ang": 2.355, "bond_order": 0.9, "charge": -0.06}, {"atoms": "Si2–O1", "group": "OH", "length_ang": 1.664, "bond_order": 0.76, "charge": -0.9, "hydrogen_bonds_accepted": 0, "angle_from_the_leaving_atom": 111}, {"atoms": "Si2–O3", "group": "OH", "length_ang": 1.664, "bond_order": 0.76, "charge": -0.9, "hydrogen_bonds_accepted": 0, "angle_from_the_leaving_atom": 110}, {"atoms": "Si2–Si4", "group": "SiH(Si)(Si)", "length_ang": 2.343, "bond_order": 0.94, "charge": -0.01, "angle_from_the_leaving_atom": 112}], "highest_filled_eV": -8.979, "lowest_empty_eV": 0.361}, "etchant_with_its_waters": {"molecules": "4 H₂O", "highest_filled_eV": -11.552}}, "mechanism": "direct: no adduct of the new group was found to lie on the path", "lowest_path_found": [{"point": "the reactants' complex", "molecules": "Si₁₀H₁₆O₂ + 4 H₂O", "free_energy_at_25_C_kJ_per_mol": {"ωB97M-V": 9.9, "PBE0-D3(BJ)": 5.2, "r²SCAN-D4": 4.5, "LC-ωPBE-D3(BJ)": 9.2, "ωB97M-V in C-PCM": 9.1}, "energy_without_thermal_terms_by_ωB97M-V_kJ_per_mol": -43.4, "centre": "Si2", "centre's_charge": 1.08, "centre's_neighbours": [{"atoms": "Si2–Si11", "group": "SiH(Si)(Si), which leaves", "length_ang": 2.349, "bond_order": 0.92, "charge": -0.02}, {"atoms": "Si2–O1", "group": "OH", "length_ang": 1.665, "bond_order": 0.76, "charge": -0.89, "hydrogen_bonds_accepted": 1, "angle_from_the_leaving_atom": 111}, {"atoms": "Si2–O3", "group": "OH", "length_ang": 1.664, "bond_order": 0.76, "charge": -0.89, "hydrogen_bonds_accepted": 1, "angle_from_the_leaving_atom": 106}, {"atoms": "Si2–Si4", "group": "SiH(Si)(Si)", "length_ang": 2.349, "bond_order": 0.92, "charge": -0.03, "angle_from_the_leaving_atom": 112}]}, {"point": "saddle 1", "what": "Between the two ends of its descents, Si2–O14 forms, Si2–Si11 breaks and H35 moves from O14 to O16.", "unstable_mode_per_cm": "504i", "that_mode_mostly_changes": ["O16–H35", "O14–H35"], "free_energy_at_25_C_kJ_per_mol": {"ωB97M-V": 66.1, "PBE0-D3(BJ)": 64.2, "r²SCAN-D4": 58.5, "LC-ωPBE-D3(BJ)": 81.8, "ωB97M-V in C-PCM": 75.6}, "energy_without_thermal_terms_by_ωB97M-V_kJ_per_mol": 25.3, "centre": "Si2", "centre's_charge": 1.49, "centre's_neighbours": [{"atoms": "Si2–Si11", "group": "SiH(Si)(Si), which leaves", "length_ang": 3.294, "bond_order": 0.19, "charge": -0.41}, {"atoms": "Si2–O1", "group": "OH", "length_ang": 1.651, "bond_order": 0.76, "charge": -0.89, "hydrogen_bonds_accepted": 0, "angle_from_the_leaving_atom": 81}, {"atoms": "Si2–O3", "group": "OH", "length_ang": 1.663, "bond_order": 0.72, "charge": -0.87, "hydrogen_bonds_accepted": 1, "angle_from_the_leaving_atom": 79}, {"atoms": "Si2–Si4", "group": "SiH(Si)(Si)", "length_ang": 2.334, "bond_order": 0.9, "charge": -0.07, "angle_from_the_leaving_atom": 83}, {"atoms": "Si2–O14", "group": "OH₂", "length_ang": 1.723, "bond_order": 0.58, "charge": -0.78, "hydrogen_bonds_accepted": 0, "angle_from_the_leaving_atom": 172}], "other_changing_bonds": [{"atoms": "O14–H35", "length_ang": 1.177, "bond_order": 0.44}, {"atoms": "O16–H35", "length_ang": 1.239, "bond_order": 0.39}], "other_imaginary_modes_counted_as_real_per_cm": ["22i"]}, {"point": "intermediate 1", "what": "an intermediate with the bond broken and a new group on the centre", "molecules": "Si₁₀H₁₇O₃⁻ + H₃O⁺ + 2 H₂O", "free_energy_at_25_C_kJ_per_mol": {"ωB97M-V": 53.5, "PBE0-D3(BJ)": 51.4, "r²SCAN-D4": 44.0, "LC-ωPBE-D3(BJ)": 74.2, "ωB97M-V in C-PCM": 65.3}, "energy_without_thermal_terms_by_ωB97M-V_kJ_per_mol": 3.8, "centre": "Si2", "centre's_charge": 1.58, "centre's_neighbours": [{"atoms": "Si2–Si11", "group": "SiH(Si)(Si), which leaves", "length_ang": 4.178, "bond_order": 0, "charge": -0.38}, {"atoms": "Si2–O1", "group": "OH", "length_ang": 1.65, "bond_order": 0.72, "charge": -0.88, "hydrogen_bonds_accepted": 1, "angle_from_the_leaving_atom": 44}, {"atoms": "Si2–O3", "group": "OH", "length_ang": 1.65, "bond_order": 0.75, "charge": -0.91, "hydrogen_bonds_accepted": 0, "angle_from_the_leaving_atom": 101}, {"atoms": "Si2–Si4", "group": "SiH(Si)(Si)", "length_ang": 2.341, "bond_order": 0.89, "charge": -0.1, "angle_from_the_leaving_atom": 80}, {"atoms": "Si2–O16", "group": "OH", "length_ang": 1.659, "bond_order": 0.73, "charge": -0.87, "hydrogen_bonds_accepted": 1, "angle_from_the_leaving_atom": 144}]}, {"point": "saddle 2", "what": "Between the two ends of its descents, H17 moves from O1 to Si11 and H38 moves from O15 to O1.", "unstable_mode_per_cm": "995i", "that_mode_mostly_changes": ["O1–H17", "Si11–H17"], "free_energy_at_25_C_kJ_per_mol": {"ωB97M-V": 61.5, "PBE0-D3(BJ)": 53.6, "r²SCAN-D4": 39.1, "LC-ωPBE-D3(BJ)": 75.2, "ωB97M-V in C-PCM": 70.7}, "energy_without_thermal_terms_by_ωB97M-V_kJ_per_mol": 24.5, "centre": "Si2", "centre's_charge": 1.58, "centre's_neighbours": [{"atoms": "Si2–Si11", "group": "SiH(Si)(Si), which leaves", "length_ang": 4.095, "bond_order": 0, "charge": -0.2}, {"atoms": "Si2–O1", "group": "OH", "length_ang": 1.62, "bond_order": 0.81, "charge": -0.94, "hydrogen_bonds_accepted": 1, "angle_from_the_leaving_atom": 42}, {"atoms": "Si2–O3", "group": "OH", "length_ang": 1.657, "bond_order": 0.73, "charge": -0.91, "hydrogen_bonds_accepted": 0, "angle_from_the_leaving_atom": 93}, {"atoms": "Si2–Si4", "group": "SiH(Si)(Si)", "length_ang": 2.349, "bond_order": 0.87, "charge": -0.1, "angle_from_the_leaving_atom": 85}, {"atoms": "Si2–O16", "group": "OH", "length_ang": 1.671, "bond_order": 0.7, "charge": -0.88, "hydrogen_bonds_accepted": 1, "angle_from_the_leaving_atom": 145}], "other_changing_bonds": [{"atoms": "O1–H17", "length_ang": 1.242, "bond_order": 0.38}, {"atoms": "O1–H38", "length_ang": 1.442, "bond_order": 0.23}, {"atoms": "Si11–H17", "length_ang": 1.847, "bond_order": 0.53}, {"atoms": "O15–H38", "length_ang": 1.055, "bond_order": 0.6}]}, {"point": "the products' complex", "molecules": "Si₁₀H₁₈O₃ + 3 H₂O", "free_energy_at_25_C_kJ_per_mol": {"ωB97M-V": -83.7, "PBE0-D3(BJ)": -66.2, "r²SCAN-D4": -79.9, "LC-ωPBE-D3(BJ)": -69.7, "ωB97M-V in C-PCM": -78.1}, "energy_without_thermal_terms_by_ωB97M-V_kJ_per_mol": -122.5, "centre": "Si2", "centre's_charge": 1.59, "centre's_neighbours": [{"atoms": "Si2–Si11", "group": "SiH₂(Si)(Si), which leaves", "length_ang": 6.635, "bond_order": 0, "charge": 0.21}, {"atoms": "Si2–O1", "group": "OH", "length_ang": 1.637, "bond_order": 0.78, "charge": -0.94, "hydrogen_bonds_accepted": 0}, {"atoms": "Si2–O3", "group": "OH", "length_ang": 1.65, "bond_order": 0.76, "charge": -0.91, "hydrogen_bonds_accepted": 0}, {"atoms": "Si2–Si4", "group": "SiH(Si)(Si)", "length_ang": 2.342, "bond_order": 0.87, "charge": -0.09}, {"atoms": "Si2–O16", "group": "OH", "length_ang": 1.652, "bond_order": 0.72, "charge": -0.91, "hydrogen_bonds_accepted": 1}], "imaginary_modes_counted_as_real_per_cm": ["49i"]}], "barrier": {"at_25_C_kJ_per_mol": {"ωB97M-V": 66.1, "PBE0-D3(BJ)": 64.2, "r²SCAN-D4": 58.5, "LC-ωPBE-D3(BJ)": 81.8, "ωB97M-V in C-PCM": 75.6}, "range_over_the_methods_kJ_per_mol": 23.3, "that_range_as_percent_of_ωB97M-V's_barrier": 35, "by_ωB97M-V_it_runs": "from the separate reactants to saddle 1", "its_parts_by_ωB97M-V_kJ_per_mol": {"energy_in_a_vacuum": 53.8, "the_continuum": -28.4, "zero_point_energy": -3.9, "thermal_enthalpy": -0.2, "minus_T_times_entropy": 44.9}}, "rates": [{"celsius": 25, "barrier_by_ωB97M-V_kJ_per_mol": 66.1, "log10_of_the_rate_per_second_in_pure_water": {"ωB97M-V": 1.2, "PBE0-D3(BJ)": 1.5, "r²SCAN-D4": 2.5, "LC-ωPBE-D3(BJ)": -1.5, "ωB97M-V in C-PCM": -0.4}}, {"celsius": 80, "barrier_by_ωB97M-V_kJ_per_mol": 75.6, "log10_of_the_rate_per_second_in_pure_water": {"ωB97M-V": 1.7, "PBE0-D3(BJ)": 2.0, "r²SCAN-D4": 2.8, "LC-ωPBE-D3(BJ)": -0.6, "ωB97M-V in C-PCM": 0.3}}, {"celsius": 160, "barrier_by_ωB97M-V_kJ_per_mol": 89.7, "log10_of_the_rate_per_second_in_pure_water": {"ωB97M-V": 2.1, "PBE0-D3(BJ)": 2.4, "r²SCAN-D4": 3.1, "LC-ωPBE-D3(BJ)": 0.3, "ωB97M-V in C-PCM": 1.0}}], "another_path": {"mechanism": "direct: no adduct of the new group was found to lie on the path", "points": ["the reactants' complex", {"point": "saddle 3", "what": "Between the two ends of its descents, Si2–O16 forms and Si2–Si11 breaks.", "unstable_mode_per_cm": "40i", "that_mode_mostly_changes": ["Si2–Si11"], "free_energy_at_25_C_kJ_per_mol": {"ωB97M-V": 73.0, "PBE0-D3(BJ)": 76.6, "r²SCAN-D4": 72.1, "LC-ωPBE-D3(BJ)": 93.8, "ωB97M-V in C-PCM": 83.2}, "energy_without_thermal_terms_by_ωB97M-V_kJ_per_mol": 28.3, "centre": "Si2", "centre's_charge": 1.51, "centre's_neighbours": [{"atoms": "Si2–Si11", "group": "SiH(Si)(Si), which leaves", "length_ang": 3.363, "bond_order": 0.15, "charge": -0.4}, {"atoms": "Si2–O1", "group": "OH", "length_ang": 1.63, "bond_order": 0.78, "charge": -0.92, "hydrogen_bonds_accepted": 0, "angle_from_the_leaving_atom": 82}, {"atoms": "Si2–O3", "group": "OH", "length_ang": 1.644, "bond_order": 0.77, "charge": -0.9, "hydrogen_bonds_accepted": 0, "angle_from_the_leaving_atom": 76}, {"atoms": "Si2–Si4", "group": "SiH(Si)(Si)", "length_ang": 2.337, "bond_order": 0.9, "charge": -0.07, "angle_from_the_leaving_atom": 82}, {"atoms": "Si2–O16", "group": "OH₂", "length_ang": 1.763, "bond_order": 0.53, "charge": -0.73, "hydrogen_bonds_accepted": 0, "angle_from_the_leaving_atom": 172}], "other_imaginary_modes_counted_as_real_per_cm": ["57i"]}, {"point": "intermediate 2", "what": "an intermediate with the bond broken and a new group on the centre", "molecules": "Si₁₀H₁₈O₃ + 3 H₂O", "free_energy_at_25_C_kJ_per_mol": {"ωB97M-V": 67.3, "PBE0-D3(BJ)": 64.2, "r²SCAN-D4": 55.2, "LC-ωPBE-D3(BJ)": 85.5, "ωB97M-V in C-PCM": 76.8}, "energy_without_thermal_terms_by_ωB97M-V_kJ_per_mol": 20.1, "centre": "Si2", "centre's_charge": 1.58, "centre's_neighbours": [{"atoms": "Si2–Si11", "group": "SiH(Si)(Si), which leaves", "length_ang": 4.235, "bond_order": 0, "charge": -0.43}, {"atoms": "Si2–O1", "group": "OH", "length_ang": 1.629, "bond_order": 0.81, "charge": -0.91, "hydrogen_bonds_accepted": 0, "angle_from_the_leaving_atom": 152}, {"atoms": "Si2–O3", "group": "OH", "length_ang": 1.627, "bond_order": 0.8, "charge": -0.91, "hydrogen_bonds_accepted": 0, "angle_from_the_leaving_atom": 46}, {"atoms": "Si2–Si4", "group": "SiH(Si)(Si)", "length_ang": 2.336, "bond_order": 0.89, "charge": -0.09, "angle_from_the_leaving_atom": 82}, {"atoms": "Si2–O13", "group": "OH₂", "length_ang": 1.725, "bond_order": 0.56, "charge": -0.76, "hydrogen_bonds_accepted": 0, "angle_from_the_leaving_atom": 92}]}, {"point": "saddle 4", "what": "Between the two ends of its descents, H38 moves from O15 to O13.", "unstable_mode_per_cm": "461i", "that_mode_mostly_changes": ["O13–H38", "O15–H38"], "free_energy_at_25_C_kJ_per_mol": {"ωB97M-V": 65.4, "PBE0-D3(BJ)": 61.8, "r²SCAN-D4": 51.6, "LC-ωPBE-D3(BJ)": 83.4, "ωB97M-V in C-PCM": 74.5}, "energy_without_thermal_terms_by_ωB97M-V_kJ_per_mol": 22.6, "note": "By ωB97M-V, with the thermal terms, it lies under a neighbouring minimum, and so is no barrier from that side.", "centre": "Si2", "centre's_charge": 1.58, "centre's_neighbours": [{"atoms": "Si2–Si11", "group": "SiH(Si)(Si), which leaves", "length_ang": 4.232, "bond_order": 0, "charge": -0.43}, {"atoms": "Si2–O1", "group": "OH", "length_ang": 1.633, "bond_order": 0.79, "charge": -0.92, "hydrogen_bonds_accepted": 0, "angle_from_the_leaving_atom": 152}, {"atoms": "Si2–O3", "group": "OH", "length_ang": 1.629, "bond_order": 0.8, "charge": -0.91, "hydrogen_bonds_accepted": 0, "angle_from_the_leaving_atom": 46}, {"atoms": "Si2–Si4", "group": "SiH(Si)(Si)", "length_ang": 2.338, "bond_order": 0.89, "charge": -0.1, "angle_from_the_leaving_atom": 81}, {"atoms": "Si2–O15", "group": "OH₂", "length_ang": 1.709, "bond_order": 0.59, "charge": -0.79, "hydrogen_bonds_accepted": 0, "angle_from_the_leaving_atom": 92}], "other_changing_bonds": [{"atoms": "O13–H38", "length_ang": 1.259, "bond_order": 0.37}, {"atoms": "O15–H38", "length_ang": 1.163, "bond_order": 0.46}]}, "intermediate 1", "saddle 2", "the products' complex"], "barrier_at_25_C_kJ_per_mol": {"ωB97M-V": 73.0, "PBE0-D3(BJ)": 76.6, "r²SCAN-D4": 72.1, "LC-ωPBE-D3(BJ)": 93.8, "ωB97M-V in C-PCM": 83.2}}, "net_reaction": {"about": "That bond's reaction with the neutral reagent, between separate molecules in the continuum with no explicit water, each at 1 mol/L but for water, which is pure. Against eight measured equilibria, ωB97M-V's net reactions are 28 kJ/mol (109%) too favourable for the four in which HF replaces a borate's OH, and 6 (47%) off on average for the rest.", "smiles": "O + O[Si]1(O)[SiH]2[SiH2][SiH]3[SiH2][SiH]([SiH2]2)[SiH2][SiH]1[SiH2]3 >> O[Si](O)(O)[SiH]1[SiH2][SiH]2[SiH2][SiH2][SiH2][SiH]([SiH2]2)[SiH2]1", "free_energy_at_25_C_kJ_per_mol": {"ωB97M-V": -79.0, "PBE0-D3(BJ)": -58.4, "r²SCAN-D4": -73.4, "LC-ωPBE-D3(BJ)": -63.9, "ωB97M-V in C-PCM": -79.3}, "energy_without_thermal_terms_by_ωB97M-V_kJ_per_mol": -101.0}, "other_saddles_or_held_points": {"about": "These are the structures' own B3LYP-D4 energies, with no thermal terms, above the reactants' complex. None is on the paths above.", "list": [{"between": ["the reactants' complex", "an adduct"], "is_a_saddle": true, "energy_kJ_per_mol": 82.2, "changing_bonds_ang": ["Si–O 1.83", "O–H 1.12", "O–H 1.32"]}, {"between": ["intermediate 1", "an adduct"], "is_a_saddle": true, "energy_kJ_per_mol": 92.0, "changing_bonds_ang": ["Si–Si 3.27", "O–H 1.20", "O–H 1.22"]}]}, "starts_in_the_search": 9899, "series": ["A bond on an edge of a ten-atom cage cut from silicon and capped with H, as on a (100) face, in which what changes is the centre's groups", "Si–Si bonds of a centre with OH in cages cut from silicon, in which what changes is the site", "M(OH)₂–M′ in a ten-atom cage, as on a (100) face, in which what changes is the elements", "Si(OH)₂–Si on an edge of a ten-atom cage cut from silicon and capped with H, as on a (100) face with each etchant"], "run_times": ["search by a learned potential (OrbMol-v2) plus a model of solvation (40 atoms): 1,297 s on 32 vCPUs (AMD EPYC).", "convergence of saddles, with the descents to their ends, by B3LYP-D4 in C-PCM water, in PySCF, 9 runs (40 atoms): 609 to 5,341 s each on 32 vCPUs (AMD EPYC, Intel Xeon).", "relaxation of the lowest candidates by B3LYP-D4 in C-PCM water, in PySCF, 4 runs (40 atoms): 1,052 to 1,271 s each on 32 vCPUs (AMD EPYC, Intel Xeon).", "vibrations by B3LYP-D4 in C-PCM water, in PySCF, 20 runs (28 to 40 atoms): 949 to 2,878 s each on 32 vCPUs (AMD EPYC, Intel Xeon).", "def2-TZVPD single points in PySCF, in four functionals in SMD water, and in ωB97M-V also in C-PCM and a vacuum, 10 runs (40 atoms): 773 to 3,289 s each on 16 vCPUs (AMD EPYC, Intel Xeon).", "search by a learned potential (OrbMol-v2) plus a model of solvation, 3 runs (12 to 31 atoms): 92 to 358 s each on 16 vCPUs (AMD EPYC, Intel Xeon).", "relaxation of the lowest candidates by B3LYP-D4 in C-PCM water, in PySCF, 2 runs (28 to 31 atoms): 405 to 1,045 s each on 16 vCPUs (AMD EPYC, Intel Xeon).", "relaxation of the lowest candidates by B3LYP-D4 in C-PCM water, in PySCF, 2 runs (3 to 12 atoms): 17 to 133 s each on 4 vCPUs (AMD EPYC).", "vibrations by B3LYP-D4 in C-PCM water, in PySCF, 2 runs (3 to 12 atoms): 7 to 235 s each on 4 vCPUs (AMD EPYC, Intel Xeon).", "search by a learned potential (OrbMol-v2) plus a model of solvation (3 atoms): 10 s on 4 vCPUs (AMD EPYC).", "def2-TZVPD single points in PySCF, in four functionals in SMD water, and in ωB97M-V also in C-PCM and a vacuum, 2 runs (28 to 31 atoms): 810 to 1,056 s each on 8 vCPUs (Intel Xeon).", "def2-TZVPD single points in PySCF, in four functionals in SMD water, and in ωB97M-V also in C-PCM and a vacuum, 2 runs (3 to 12 atoms): 18 to 81 s each on 4 vCPUs (AMD EPYC)."]}